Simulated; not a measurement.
{"material": "amorphous Ti₀.₆B₀.₄O₁.₃₁N₀.₃₃ on GaN", "family": "amorphous insulators on GaN and silicon carbide", "design": {"channel": "GaN", "host": "Ti", "guest": "B", "share": 0.4, "nitrogen": 0.2}, "what": "one periodic stack of amorphous Ti₀.₆B₀.₄O₁.₃₁N₀.₃₃ and GaN(0001), with two interfaces", "formula": "Ga120Ti28B19H18N137O68", "method": "Quenched from the melt with the learned potential PET-MAD, and partly relaxed in r²SCAN with the channel's inner planes held. The barriers use this stack's line-up, HSE06 edges for the channel, and dielectric-dependent PBE0 edges for the vibrating glass. The channel is two mirrored halves, whose backs are capped with hydrogen and face each other across a gap.", "check_against_measurements": {"summary": "Barriers for holes were compared with 18 photoemission values from three groups, mostly of simple oxides on GaN. A change of insulator within one group's values was 0.63 eV off, against 1.03 eV for predicting no change, but among the metal oxides alone it was hardly better than predicting no change. Barriers for electrons failed the same check (1.6 eV off, no better than no change), and oxynitrides, the interface's own dipole and the other properties are unchecked.", "properties": {"barrier for holes": {"bar": "missed, with an error in a change of 0.63 eV, where 0.5 was allowed and predicting no change gives 1.03", "least_change_taken_as_resolved": "0.65 eV"}}, "failed": {"barrier for electrons": "an error in a change of 1.63 eV, against a bar of 0.50 and 1.60 for predicting no change"}}, "known_limit": "Against 12 measured cases on GaN and SiC, ten of this method's conduction edges were within about 0.8 eV, as often high as low. MgO's was about 3 eV too low, and that of an oxide of Al and Ti 1.5 eV too high. So a change in the barrier for electrons between insulators was no better than predicting none.", "caveats": ["By our own rule, a cell is partly crystallised if its cations' strongest Bragg peak is over half a perfect crystal's. Glassy ones have 0.15 to 0.4 of it, and some lie between.", "The hybrid's gaps of these glasses can miss those of real films by about 2 eV either way. Silica's is 9.9 eV against a measured 8.9 (Afanas'ev and Stesmans, 2000), and MgO's barriers on GaN are 2.3 eV for holes and 0.1 for electrons, against a measured 1.2 and 2.8 (Supardan and colleagues, 2019)."], "against_photoemission": "This very pair wasn't compared. In the check's TiO₂ on GaN, the insulator's conduction edge over the channel's valence edge is 0.53 eV above one group's measured value, and the barrier for holes is 0.34 eV above one group's measured value. Nitrogen moves the valence edge, and this design may miss by another amount.", "quench_ps": 14.1, "partly_crystallised": false, "strongest_bragg_peak_of_the_cations": 0.193, "barriers_ev": {"electrons": 0.509, "holes": 0.66}, "r2scan_gap_at_one_k_point_ev": 2.285, "largest_force_left_ev_angstrom": 0.071, "structure_from_learned_potential": {"lattice_angstrom": [[9.567, 5.524, 0.0], [-9.567, 5.524, 0.0], [0.0, 0.0, 48.343]], "sites_fractional": [["Ga", 0.9957, 0.495, 0.5825], ["Ga", 0.1652, 0.83, 0.579], ["Ga", 0.9957, 0.0046, 0.5777], ["Ga", 0.1714, 0.3319, 0.5787], ["Ga", 0.3229, 0.6571, 0.5801], ["Ga", 0.3244, 0.1646, 0.5811], ["Ga", 0.5038, 0.5042, 0.5816], ["Ga", 0.6636, 0.8378, 0.5787], ["Ga", 0.4929, 0.0003, 0.5848], ["Ga", 0.6599, 0.3316, 0.5799], ["Ga", 0.834, 0.6698, 0.5794], ["Ga", 0.8278, 0.1672, 0.5761], ["N", 0.1589, 0.6594, 0.5666], ["N", 0.3301, 0.0007, 0.5679], ["N", 0.1641, 0.1651, 0.565], ["N", 0.3392, 0.5026, 0.5664], ["N", 0.4906, 0.8316, 0.5693], ["N", 0.4931, 0.3331, 0.5681], ["N", 0.6668, 0.6703, 0.5668], ["N", 0.8271, 0.9992, 0.5644], ["N", 0.6538, 0.1632, 0.5665], ["N", 0.8312, 0.4996, 0.5681], ["N", 0.0008, 0.8367, 0.5673], ["N", 0.0022, 0.3347, 0.5671], ["Ga", 0.1654, 0.6649, 0.5266], ["Ga", 0.334, 0.0009, 0.5274], ["Ga", 0.1671, 0.1668, 0.5257], ["Ga", 0.335, 0.5008, 0.5265], ["Ga", 0.4982, 0.8338, 0.5276], ["Ga", 0.4985, 0.3333, 0.5272], ["Ga", 0.6662, 0.6668, 0.5266], ["Ga", 0.8326, 0.9995, 0.5252], ["Ga", 0.6631, 0.1654, 0.5265], ["Ga", 0.8337, 0.4997, 0.5271], ["Ga", 0.0006, 0.8339, 0.5265], ["Ga", 0.0013, 0.3347, 0.5266], ["N", 0.0, 0.5, 0.5134], ["N", 0.1667, 0.8333, 0.5134], ["N", 0.0, 0.0, 0.5134], ["N", 0.1667, 0.3333, 0.5134], ["N", 0.3333, 0.6667, 0.5134], ["N", 0.3333, 0.1667, 0.5134], ["N", 0.5, 0.5, 0.5134], ["N", 0.6667, 0.8333, 0.5134], ["N", 0.5, 0.0, 0.5134], ["N", 0.6667, 0.3333, 0.5134], ["N", 0.8333, 0.6667, 0.5134], ["N", 0.8333, 0.1667, 0.5134], ["Ga", 0.0, 0.5, 0.4729], ["Ga", 0.1667, 0.8333, 0.4729], ["Ga", 0.0, 0.0, 0.4729], ["Ga", 0.1667, 0.3333, 0.4729], ["Ga", 0.3333, 0.6667, 0.4729], ["Ga", 0.3333, 0.1667, 0.4729], ["Ga", 0.5, 0.5, 0.4729], ["Ga", 0.6667, 0.8333, 0.4729], ["Ga", 0.5, 0.0, 0.4729], ["Ga", 0.6667, 0.3333, 0.4729], ["Ga", 0.8333, 0.6667, 0.4729], ["Ga", 0.8333, 0.1667, 0.4729], ["N", 0.1667, 0.6667, 0.4597], ["N", 0.3333, 1.0, 0.4597], ["N", 0.1667, 0.1667, 0.4597], ["N", 0.3333, 0.5, 0.4597], ["N", 0.5, 0.8333, 0.4597], ["N", 0.5, 0.3333, 0.4597], ["N", 0.6667, 0.6667, 0.4597], ["N", 0.8333, 1.0, 0.4597], ["N", 0.6667, 0.1667, 0.4597], ["N", 0.8333, 0.5, 0.4597], ["N", 0.0, 0.8333, 0.4597], ["N", 1.0, 0.3333, 0.4597], ["Ga", 0.1667, 0.6667, 0.4192], ["Ga", 0.3333, 1.0, 0.4192], ["Ga", 0.1667, 0.1667, 0.4192], ["Ga", 0.3333, 0.5, 0.4192], ["Ga", 0.5, 0.8333, 0.4192], ["Ga", 0.5, 0.3333, 0.4192], ["Ga", 0.6667, 0.6667, 0.4192], ["Ga", 0.8333, 1.0, 0.4192], ["Ga", 0.6667, 0.1667, 0.4192], ["Ga", 0.8333, 0.5, 0.4192], ["Ga", 0.0, 0.8333, 0.4192], ["Ga", 1.0, 0.3333, 0.4192], ["N", 0.0, 0.5, 0.406], ["N", 0.1667, 0.8333, 0.406], ["N", 0.0, 0.0, 0.406], ["N", 0.1667, 0.3333, 0.406], ["N", 0.3333, 0.6667, 0.406], ["N", 0.3333, 0.1667, 0.406], ["N", 0.5, 0.5, 0.406], ["N", 0.6667, 0.8333, 0.406], ["N", 0.5, 0.0, 0.406], ["N", 0.6667, 0.3333, 0.406], ["N", 0.8333, 0.6667, 0.406], ["N", 0.8333, 0.1667, 0.406], ["Ga", 0.0, 0.5, 0.3655], ["Ga", 0.1667, 0.8333, 0.3655], ["Ga", 0.0, 0.0, 0.3655], ["Ga", 0.1667, 0.3333, 0.3655], ["Ga", 0.3333, 0.6667, 0.3655], ["Ga", 0.3333, 0.1667, 0.3655], ["Ga", 0.5, 0.5, 0.3655], ["Ga", 0.6667, 0.8333, 0.3655], ["Ga", 0.5, 0.0, 0.3655], ["Ga", 0.6667, 0.3333, 0.3655], ["Ga", 0.8333, 0.6667, 0.3655], ["Ga", 0.8333, 0.1667, 0.3655], ["N", 0.1667, 0.6667, 0.3523], ["N", 0.3333, 1.0, 0.3523], ["N", 0.1667, 0.1667, 0.3523], ["N", 0.3333, 0.5, 0.3523], ["N", 0.5, 0.8333, 0.3523], ["N", 0.5, 0.3333, 0.3523], ["N", 0.6667, 0.6667, 0.3523], ["N", 0.8333, 1.0, 0.3523], ["N", 0.6667, 0.1667, 0.3523], ["N", 0.8333, 0.5, 0.3523], ["N", 0.0, 0.8333, 0.3523], ["N", 1.0, 0.3333, 0.3523], ["H", 0.3333, 1.0, 0.3312], ["H", 0.1667, 0.1667, 0.3312], ["H", 0.3333, 0.5, 0.3312], ["H", 0.5, 0.8333, 0.3312], ["H", 0.6667, 0.6667, 0.3312], ["H", 0.6667, 0.1667, 0.3312], ["H", 0.8333, 0.5, 0.3312], ["H", 0.0, 0.8333, 0.3312], ["H", 1.0, 0.3333, 0.3312], ["Ga", 0.0002, 0.5007, 0.0025], ["Ga", 0.1645, 0.835, 0.0009], ["Ga", 0.9863, 0.9956, 0.9976], ["Ga", 0.1701, 0.3396, 0.0004], ["Ga", 0.336, 0.6715, 0.0024], ["Ga", 0.3376, 0.1668, 0.9973], ["Ga", 0.5008, 0.5028, 0.9988], ["Ga", 0.664, 0.8351, 0.0026], ["Ga", 0.5021, 0.0001, 0.0018], ["Ga", 0.6681, 0.3333, 0.9995], ["Ga", 0.8319, 0.6643, 0.9972], ["Ga", 0.84, 0.1728, 0.0001], ["N", 0.167, 0.6695, 0.0134], ["N", 0.3331, 0.0007, 0.013], ["N", 0.165, 0.1644, 0.0094], ["N", 0.3367, 0.5038, 0.0142], ["N", 0.4992, 0.8354, 0.0154], ["N", 0.5003, 0.3353, 0.012], ["N", 0.668, 0.6679, 0.0124], ["N", 0.831, 0.0037, 0.0144], ["N", 0.6699, 0.1676, 0.0133], ["N", 0.8325, 0.5002, 0.0138], ["N", 0.9964, 0.8341, 0.0118], ["N", 0.0043, 0.3366, 0.0148], ["Ga", 0.1667, 0.6671, 0.0541], ["Ga", 0.3333, 0.0005, 0.0536], ["Ga", 0.1664, 0.1657, 0.0522], ["Ga", 0.3342, 0.5003, 0.054], ["Ga", 0.5002, 0.8338, 0.0549], ["Ga", 0.5001, 0.3336, 0.0529], ["Ga", 0.6671, 0.6661, 0.0532], ["Ga", 0.8338, 0.0012, 0.0541], ["Ga", 0.668, 0.1673, 0.0537], ["Ga", 0.8326, 0.5001, 0.0537], ["Ga", 0.9984, 0.8332, 0.0528], ["Ga", 0.0005, 0.3334, 0.0544], ["N", 0.0, 0.5, 0.067], ["N", 0.1667, 0.8333, 0.067], ["N", 0.0, 0.0, 0.067], ["N", 0.1667, 0.3333, 0.067], ["N", 0.3333, 0.6667, 0.067], ["N", 0.3333, 0.1667, 0.067], ["N", 0.5, 0.5, 0.067], ["N", 0.6667, 0.8333, 0.067], ["N", 0.5, 0.0, 0.067], ["N", 0.6667, 0.3333, 0.067], ["N", 0.8333, 0.6667, 0.067], ["N", 0.8333, 0.1667, 0.067], ["Ga", 0.0, 0.5, 0.1074], ["Ga", 0.1667, 0.8333, 0.1074], ["Ga", 0.0, 0.0, 0.1074], ["Ga", 0.1667, 0.3333, 0.1074], ["Ga", 0.3333, 0.6667, 0.1074], ["Ga", 0.3333, 0.1667, 0.1074], ["Ga", 0.5, 0.5, 0.1074], ["Ga", 0.6667, 0.8333, 0.1074], ["Ga", 0.5, 0.0, 0.1074], ["Ga", 0.6667, 0.3333, 0.1074], ["Ga", 0.8333, 0.6667, 0.1074], ["Ga", 0.8333, 0.1667, 0.1074], ["N", 0.1667, 0.6667, 0.1207], ["N", 0.3333, 1.0, 0.1207], ["N", 0.1667, 0.1667, 0.1207], ["N", 0.3333, 0.5, 0.1207], ["N", 0.5, 0.8333, 0.1207], ["N", 0.5, 0.3333, 0.1207], ["N", 0.6667, 0.6667, 0.1207], ["N", 0.8333, 1.0, 0.1207], ["N", 0.6667, 0.1667, 0.1207], ["N", 0.8333, 0.5, 0.1207], ["N", 0.0, 0.8333, 0.1207], ["N", 1.0, 0.3333, 0.1207], ["Ga", 0.1667, 0.6667, 0.1612], ["Ga", 0.3333, 1.0, 0.1612], ["Ga", 0.1667, 0.1667, 0.1612], ["Ga", 0.3333, 0.5, 0.1612], ["Ga", 0.5, 0.8333, 0.1612], ["Ga", 0.5, 0.3333, 0.1612], ["Ga", 0.6667, 0.6667, 0.1612], ["Ga", 0.8333, 1.0, 0.1612], ["Ga", 0.6667, 0.1667, 0.1612], ["Ga", 0.8333, 0.5, 0.1612], ["Ga", 0.0, 0.8333, 0.1612], ["Ga", 1.0, 0.3333, 0.1612], ["N", 0.0, 0.5, 0.1744], ["N", 0.1667, 0.8333, 0.1744], ["N", 0.0, 0.0, 0.1744], ["N", 0.1667, 0.3333, 0.1744], ["N", 0.3333, 0.6667, 0.1744], ["N", 0.3333, 0.1667, 0.1744], ["N", 0.5, 0.5, 0.1744], ["N", 0.6667, 0.8333, 0.1744], ["N", 0.5, 0.0, 0.1744], ["N", 0.6667, 0.3333, 0.1744], ["N", 0.8333, 0.6667, 0.1744], ["N", 0.8333, 0.1667, 0.1744], ["Ga", 0.0, 0.5, 0.2149], ["Ga", 0.1667, 0.8333, 0.2149], ["Ga", 0.0, 0.0, 0.2149], ["Ga", 0.1667, 0.3333, 0.2149], ["Ga", 0.3333, 0.6667, 0.2149], ["Ga", 0.3333, 0.1667, 0.2149], ["Ga", 0.5, 0.5, 0.2149], ["Ga", 0.6667, 0.8333, 0.2149], ["Ga", 0.5, 0.0, 0.2149], ["Ga", 0.6667, 0.3333, 0.2149], ["Ga", 0.8333, 0.6667, 0.2149], ["Ga", 0.8333, 0.1667, 0.2149], ["N", 0.1667, 0.6667, 0.2281], ["N", 0.3333, 1.0, 0.2281], ["N", 0.1667, 0.1667, 0.2281], ["N", 0.3333, 0.5, 0.2281], ["N", 0.5, 0.8333, 0.2281], ["N", 0.5, 0.3333, 0.2281], ["N", 0.6667, 0.6667, 0.2281], ["N", 0.8333, 1.0, 0.2281], ["N", 0.6667, 0.1667, 0.2281], ["N", 0.8333, 0.5, 0.2281], ["N", 0.0, 0.8333, 0.2281], ["N", 1.0, 0.3333, 0.2281], ["H", 0.3333, 1.0, 0.2492], ["H", 0.1667, 0.1667, 0.2492], ["H", 0.3333, 0.5, 0.2492], ["H", 0.5, 0.8333, 0.2492], ["H", 0.6667, 0.6667, 0.2492], ["H", 0.6667, 0.1667, 0.2492], ["H", 0.8333, 0.5, 0.2492], ["H", 0.0, 0.8333, 0.2492], ["H", 1.0, 0.3333, 0.2492], ["N", 0.1657, 0.2463, 0.8101], ["O", 0.4037, 0.0551, 0.6681], ["B", 0.2256, 0.4589, 0.6292], ["O", 0.5322, 0.0154, 0.9119], ["B", 0.6422, 0.7486, 0.8629], ["B", 0.7815, 0.9374, 0.952], ["Ti", 0.5051, 0.8732, 0.9354], ["O", 0.154, 0.8292, 0.9619], ["N", 0.1027, 0.104, 0.851], ["O", 0.0074, 0.1147, 0.7066], ["Ti", 0.7987, 0.2799, 0.6408], ["Ti", 0.1423, 0.3, 0.847], ["N", 0.1605, 0.1798, 0.6589], ["B", 0.9798, 0.0109, 0.7787], ["Ti", 0.8477, 0.9825, 0.7322], ["O", 0.9029, 0.2112, 0.9633], ["Ti", 0.8856, 0.419, 0.8465], ["Ti", 0.8288, 0.4557, 0.9433], ["O", 0.6699, 0.6229, 0.6681], ["B", 0.7984, 0.6555, 0.9339], ["N", 0.8838, 0.8465, 0.7123], ["Ti", 0.0787, 0.2729, 0.6764], ["Ti", 0.7257, 0.7324, 0.6356], ["N", 0.7391, 0.287, 0.7605], ["Ti", 0.4499, 0.7785, 0.7314], ["Ti", 0.1217, 0.6054, 0.6475], ["O", 0.0055, 0.9894, 0.8055], ["N", 0.7938, 0.1628, 0.6136], ["O", 0.9062, 0.9621, 0.9623], ["B", 0.1202, 0.6992, 0.8634], ["B", 0.8517, 0.2903, 0.7451], ["O", 0.4738, 0.5105, 0.9609], ["O", 0.7585, 0.9787, 0.926], ["O", 0.0844, 0.7674, 0.7241], ["O", 0.9929, 0.6483, 0.664], ["O", 0.3642, 0.7005, 0.9639], ["O", 0.6325, 0.1432, 0.6552], ["Ti", 0.1158, 0.9874, 0.8779], ["B", 0.2233, 0.8226, 0.9417], ["O", 0.1892, 0.3999, 0.9636], ["O", 0.7743, 0.4372, 0.662], ["O", 0.5655, 0.5429, 0.6196], ["B", 0.4426, 0.3865, 0.7739], ["N", 0.9076, 0.2116, 0.6612], ["Ti", 0.8215, 0.62, 0.874], ["O", 0.9359, 0.8104, 0.8796], ["O", 0.6428, 0.0621, 0.7882], ["O", 0.5344, 0.8561, 0.8156], ["O", 0.8568, 0.5457, 0.7047], ["O", 0.2756, 0.1512, 0.6187], ["N", 0.5653, 0.4159, 0.7821], ["O", 0.4537, 0.6893, 0.9147], ["O", 0.2063, 0.4743, 0.915], ["O", 0.6728, 0.8888, 0.7198], ["O", 0.4602, 0.322, 0.6634], ["Ti", 0.1997, 0.2374, 0.7322], ["Ti", 0.9929, 0.9617, 0.6838], ["B", 0.8747, 0.5464, 0.6771], ["O", 0.6722, 0.643, 0.8616], ["Ti", 0.6126, 0.4358, 0.6448], ["O", 0.5056, 0.9972, 0.9629], ["Ti", 0.7437, 0.4405, 0.7814], ["O", 0.3806, 0.1577, 0.96], ["B", 0.5622, 0.9165, 0.7902], ["N", 0.2955, 0.8176, 0.9204], ["O", 0.457, 0.9174, 0.857], ["O", 0.1873, 0.3755, 0.7108], ["O", 0.2927, 0.4414, 0.8643], ["O", 0.8282, 0.4211, 0.812], ["O", 0.9826, 0.4773, 0.6219], ["B", 0.1865, 0.2466, 0.7812], ["O", 0.9696, 0.3909, 0.7345], ["O", 0.7681, 0.7523, 0.9246], ["Ti", 0.3615, 0.9386, 0.8874], ["O", 0.6519, 0.8615, 0.9648], ["O", 0.8446, 0.8995, 0.659], ["N", 0.2207, 0.3418, 0.6164], ["O", 0.2764, 0.7886, 0.6565], ["O", 0.8103, 0.142, 0.7477], ["B", 0.6419, 0.3271, 0.8869], ["O", 0.9975, 0.3334, 0.8483], ["Ti", 0.204, 0.8095, 0.6962], ["N", 0.7235, 0.3954, 0.866], ["Ti", 0.8488, 0.0532, 0.6338], ["O", 0.2971, 0.1811, 0.7122], ["N", 0.9765, 0.6096, 0.8565], ["O", 0.1819, 0.7904, 0.6158], ["Ti", 0.8855, 0.6763, 0.7304], ["N", 0.0812, 0.1341, 0.7636], ["O", 0.6488, 0.3376, 0.6181], ["B", 0.3021, 0.8597, 0.6312], ["O", 0.4737, 0.6612, 0.7075], ["O", 0.6814, 0.6118, 0.7282], ["O", 0.6874, 0.8599, 0.6176], ["O", 0.5642, 0.2708, 0.9077], ["O", 0.0336, 0.0365, 0.9047], ["O", 0.5085, 0.7286, 0.8562], ["Ti", 0.8452, 0.9081, 0.9025], ["N", 0.4376, 0.974, 0.6235], ["B", 0.713, 0.1501, 0.7676], ["Ti", 0.0176, 0.3561, 0.9426], ["Ti", 0.149, 0.5148, 0.7225], ["O", 0.1531, 0.6083, 0.6919], ["O", 0.2783, 0.6299, 0.7451], ["O", 0.7381, 0.8806, 0.8714], ["Ti", 0.5232, 0.1623, 0.9423], ["O", 0.8685, 0.6039, 0.7645], ["O", 0.3067, 0.0652, 0.8894], ["O", 0.9932, 0.4889, 0.9637], ["O", 0.8563, 0.9179, 0.7666], ["Ti", 0.3534, 0.551, 0.9453], ["N", 0.8232, 0.6168, 0.9599], ["O", 0.3701, 0.8677, 0.7138], ["O", 0.9827, 0.0569, 0.6134], ["O", 0.9034, 0.376, 0.9183], ["N", 0.6746, 0.3056, 0.9604], ["O", 0.5162, 0.8424, 0.7666], ["Ti", 0.3112, 0.5841, 0.8863], ["O", 0.1471, 0.9417, 0.681], ["O", 0.8449, 0.7031, 0.6174], ["N", 0.3094, 0.3414, 0.7647], ["O", 0.2643, 0.5879, 0.6171], ["O", 0.1737, 0.455, 0.6557], ["O", 0.1784, 0.841, 0.8668], ["B", 0.4977, 0.0592, 0.6483], ["Ti", 0.6575, 0.7075, 0.7032], ["B", 0.5015, 0.8414, 0.8431], ["O", 0.8047, 0.5678, 0.9125], ["B", 0.2123, 0.2197, 0.6298], ["O", 0.2106, 0.6478, 0.8681], ["Ti", 0.3144, 0.1505, 0.6749], ["B", 0.0914, 0.1037, 0.8217]]}, "structure_after_r2scan": {"lattice_angstrom": [[9.567, 5.524, 0.0], [-9.567, 5.524, 0.0], [0.0, 0.0, 48.343]], "sites_fractional": [["Ga", 0.9988, 0.4943, 0.5827], ["Ga", 0.1686, 0.8292, 0.5796], ["Ga", 0.9991, 0.0035, 0.5777], ["Ga", 0.1745, 0.3303, 0.5792], ["Ga", 0.326, 0.6557, 0.5804], ["Ga", 0.3277, 0.1633, 0.5811], ["Ga", 0.5065, 0.5027, 0.5822], ["Ga", 0.6664, 0.836, 0.5791], ["Ga", 0.4964, 0.9993, 0.5848], ["Ga", 0.6633, 0.3306, 0.5801], ["Ga", 0.8367, 0.6685, 0.5797], ["Ga", 0.8313, 0.1665, 0.5765], ["N", 0.1622, 0.6589, 0.5669], ["N", 0.3332, 0.9995, 0.568], ["N", 0.1672, 0.1643, 0.5651], ["N", 0.3416, 0.5011, 0.5666], ["N", 0.4937, 0.8304, 0.5694], ["N", 0.4966, 0.3324, 0.5683], ["N", 0.6695, 0.6691, 0.567], ["N", 0.83, 0.9981, 0.5647], ["N", 0.6575, 0.1626, 0.5667], ["N", 0.8342, 0.4987, 0.5682], ["N", 0.0039, 0.8354, 0.5675], ["N", 0.0056, 0.3343, 0.5672], ["Ga", 0.1657, 0.6648, 0.5268], ["Ga", 0.3342, 0.0007, 0.5275], ["Ga", 0.1674, 0.1669, 0.5258], ["Ga", 0.3354, 0.5007, 0.5267], ["Ga", 0.4986, 0.8336, 0.5278], ["Ga", 0.4989, 0.3334, 0.5274], ["Ga", 0.6665, 0.6666, 0.5268], ["Ga", 0.8328, 0.9994, 0.5254], ["Ga", 0.6636, 0.1654, 0.5267], ["Ga", 0.834, 0.4996, 0.5272], ["Ga", 0.0009, 0.8337, 0.5267], ["Ga", 0.0018, 0.3348, 0.5268], ["N", 0.0, 0.5, 0.5134], ["N", 0.1667, 0.8333, 0.5134], ["N", 0.0, 0.0, 0.5134], ["N", 0.1667, 0.3333, 0.5134], ["N", 0.3333, 0.6667, 0.5134], ["N", 0.3333, 0.1667, 0.5134], ["N", 0.5, 0.5, 0.5134], ["N", 0.6667, 0.8333, 0.5134], ["N", 0.5, 0.0, 0.5134], ["N", 0.6667, 0.3333, 0.5134], ["N", 0.8333, 0.6667, 0.5134], ["N", 0.8333, 0.1667, 0.5134], ["Ga", 0.0, 0.5, 0.4729], ["Ga", 0.1667, 0.8333, 0.4729], ["Ga", 0.0, 0.0, 0.4729], ["Ga", 0.1667, 0.3333, 0.4729], ["Ga", 0.3333, 0.6667, 0.4729], ["Ga", 0.3333, 0.1667, 0.4729], ["Ga", 0.5, 0.5, 0.4729], ["Ga", 0.6667, 0.8333, 0.4729], ["Ga", 0.5, 0.0, 0.4729], ["Ga", 0.6667, 0.3333, 0.4729], ["Ga", 0.8333, 0.6667, 0.4729], ["Ga", 0.8333, 0.1667, 0.4729], ["N", 0.1667, 0.6667, 0.4597], ["N", 0.3333, 1.0, 0.4597], ["N", 0.1667, 0.1667, 0.4597], ["N", 0.3333, 0.5, 0.4597], ["N", 0.5, 0.8333, 0.4597], ["N", 0.5, 0.3333, 0.4597], ["N", 0.6667, 0.6667, 0.4597], ["N", 0.8333, 1.0, 0.4597], ["N", 0.6667, 0.1667, 0.4597], ["N", 0.8333, 0.5, 0.4597], ["N", 0.0, 0.8333, 0.4597], ["N", 1.0, 0.3333, 0.4597], ["Ga", 0.1667, 0.6667, 0.4192], ["Ga", 0.3333, 1.0, 0.4192], ["Ga", 0.1667, 0.1667, 0.4192], ["Ga", 0.3333, 0.5, 0.4192], ["Ga", 0.5, 0.8333, 0.4192], ["Ga", 0.5, 0.3333, 0.4192], ["Ga", 0.6667, 0.6667, 0.4192], ["Ga", 0.8333, 1.0, 0.4192], ["Ga", 0.6667, 0.1667, 0.4192], ["Ga", 0.8333, 0.5, 0.4192], ["Ga", 0.0, 0.8333, 0.4192], ["Ga", 1.0, 0.3333, 0.4192], ["N", 0.0, 0.5, 0.406], ["N", 0.1667, 0.8333, 0.406], ["N", 0.0, 0.0, 0.406], ["N", 0.1667, 0.3333, 0.406], ["N", 0.3333, 0.6667, 0.406], ["N", 0.3333, 0.1667, 0.406], ["N", 0.5, 0.5, 0.406], ["N", 0.6667, 0.8333, 0.406], ["N", 0.5, 0.0, 0.406], ["N", 0.6667, 0.3333, 0.406], ["N", 0.8333, 0.6667, 0.406], ["N", 0.8333, 0.1667, 0.406], ["Ga", 0.0, 0.5, 0.3655], ["Ga", 0.1667, 0.8333, 0.3655], ["Ga", 0.0, 0.0, 0.3655], ["Ga", 0.1667, 0.3333, 0.3655], ["Ga", 0.3333, 0.6667, 0.3655], ["Ga", 0.3333, 0.1667, 0.3655], ["Ga", 0.5, 0.5, 0.3655], ["Ga", 0.6667, 0.8333, 0.3655], ["Ga", 0.5, 0.0, 0.3655], ["Ga", 0.6667, 0.3333, 0.3655], ["Ga", 0.8333, 0.6667, 0.3655], ["Ga", 0.8333, 0.1667, 0.3655], ["N", 0.1667, 0.6667, 0.3523], ["N", 0.3333, 1.0, 0.3523], ["N", 0.1667, 0.1667, 0.3523], ["N", 0.3333, 0.5, 0.3523], ["N", 0.5, 0.8333, 0.3523], ["N", 0.5, 0.3333, 0.3523], ["N", 0.6667, 0.6667, 0.3523], ["N", 0.8333, 1.0, 0.3523], ["N", 0.6667, 0.1667, 0.3523], ["N", 0.8333, 0.5, 0.3523], ["N", 0.0, 0.8333, 0.3523], ["N", 1.0, 0.3333, 0.3523], ["H", 0.3333, 1.0, 0.3312], ["H", 0.1667, 0.1667, 0.3312], ["H", 0.3333, 0.5, 0.3312], ["H", 0.5, 0.8333, 0.3312], ["H", 0.6667, 0.6667, 0.3312], ["H", 0.6667, 0.1667, 0.3312], ["H", 0.8333, 0.5, 0.3312], ["H", 0.0, 0.8333, 0.3312], ["H", 1.0, 0.3333, 0.3312], ["Ga", 0.9998, 0.5, 0.0023], ["Ga", 0.1652, 0.8342, 0.0012], ["Ga", 0.9888, 0.9956, 0.9986], ["Ga", 0.1695, 0.3391, 0.001], ["Ga", 0.3363, 0.67, 0.0027], ["Ga", 0.3379, 0.1673, 0.9977], ["Ga", 0.501, 0.5021, 0.9992], ["Ga", 0.6666, 0.838, 0.0007], ["Ga", 0.5015, 0.9999, 0.0018], ["Ga", 0.668, 0.3324, 0.9999], ["Ga", 0.8327, 0.6641, 0.9967], ["Ga", 0.8397, 0.1722, 0.0004], ["N", 0.1673, 0.6684, 0.0135], ["N", 0.3331, 0.0007, 0.0132], ["N", 0.166, 0.1648, 0.01], ["N", 0.337, 0.503, 0.0145], ["N", 0.5014, 0.8356, 0.0148], ["N", 0.5007, 0.3349, 0.0124], ["N", 0.6688, 0.6698, 0.0117], ["N", 0.8315, 0.0038, 0.0145], ["N", 0.6695, 0.1665, 0.0136], ["N", 0.8326, 0.5001, 0.0137], ["N", 0.9973, 0.8328, 0.0122], ["N", 0.0039, 0.3367, 0.015], ["Ga", 0.1666, 0.6668, 0.0541], ["Ga", 0.3333, 0.0005, 0.0536], ["Ga", 0.1665, 0.1658, 0.0524], ["Ga", 0.3342, 0.5002, 0.0542], ["Ga", 0.5009, 0.834, 0.0545], ["Ga", 0.5001, 0.3337, 0.0531], ["Ga", 0.6674, 0.6669, 0.0527], ["Ga", 0.8331, 0.0008, 0.054], ["Ga", 0.6678, 0.167, 0.0537], ["Ga", 0.8326, 0.5003, 0.0536], ["Ga", 0.9983, 0.8327, 0.0529], ["Ga", 0.0002, 0.3334, 0.0545], ["N", 0.0, 0.5, 0.067], ["N", 0.1667, 0.8333, 0.067], ["N", 0.0, 0.0, 0.067], ["N", 0.1667, 0.3333, 0.067], ["N", 0.3333, 0.6667, 0.067], ["N", 0.3333, 0.1667, 0.067], ["N", 0.5, 0.5, 0.067], ["N", 0.6667, 0.8333, 0.067], ["N", 0.5, 0.0, 0.067], ["N", 0.6667, 0.3333, 0.067], ["N", 0.8333, 0.6667, 0.067], ["N", 0.8333, 0.1667, 0.067], ["Ga", 0.0, 0.5, 0.1074], ["Ga", 0.1667, 0.8333, 0.1074], ["Ga", 0.0, 0.0, 0.1074], ["Ga", 0.1667, 0.3333, 0.1074], ["Ga", 0.3333, 0.6667, 0.1074], ["Ga", 0.3333, 0.1667, 0.1074], ["Ga", 0.5, 0.5, 0.1074], ["Ga", 0.6667, 0.8333, 0.1074], ["Ga", 0.5, 0.0, 0.1074], ["Ga", 0.6667, 0.3333, 0.1074], ["Ga", 0.8333, 0.6667, 0.1074], ["Ga", 0.8333, 0.1667, 0.1074], ["N", 0.1667, 0.6667, 0.1207], ["N", 0.3333, 1.0, 0.1207], ["N", 0.1667, 0.1667, 0.1207], ["N", 0.3333, 0.5, 0.1207], ["N", 0.5, 0.8333, 0.1207], ["N", 0.5, 0.3333, 0.1207], ["N", 0.6667, 0.6667, 0.1207], ["N", 0.8333, 1.0, 0.1207], ["N", 0.6667, 0.1667, 0.1207], ["N", 0.8333, 0.5, 0.1207], ["N", 0.0, 0.8333, 0.1207], ["N", 1.0, 0.3333, 0.1207], ["Ga", 0.1667, 0.6667, 0.1612], ["Ga", 0.3333, 1.0, 0.1612], ["Ga", 0.1667, 0.1667, 0.1612], ["Ga", 0.3333, 0.5, 0.1612], ["Ga", 0.5, 0.8333, 0.1612], ["Ga", 0.5, 0.3333, 0.1612], ["Ga", 0.6667, 0.6667, 0.1612], ["Ga", 0.8333, 1.0, 0.1612], ["Ga", 0.6667, 0.1667, 0.1612], ["Ga", 0.8333, 0.5, 0.1612], ["Ga", 0.0, 0.8333, 0.1612], ["Ga", 1.0, 0.3333, 0.1612], ["N", 0.0, 0.5, 0.1744], ["N", 0.1667, 0.8333, 0.1744], ["N", 0.0, 0.0, 0.1744], ["N", 0.1667, 0.3333, 0.1744], ["N", 0.3333, 0.6667, 0.1744], ["N", 0.3333, 0.1667, 0.1744], ["N", 0.5, 0.5, 0.1744], ["N", 0.6667, 0.8333, 0.1744], ["N", 0.5, 0.0, 0.1744], ["N", 0.6667, 0.3333, 0.1744], ["N", 0.8333, 0.6667, 0.1744], ["N", 0.8333, 0.1667, 0.1744], ["Ga", 0.0, 0.5, 0.2149], ["Ga", 0.1667, 0.8333, 0.2149], ["Ga", 0.0, 0.0, 0.2149], ["Ga", 0.1667, 0.3333, 0.2149], ["Ga", 0.3333, 0.6667, 0.2149], ["Ga", 0.3333, 0.1667, 0.2149], ["Ga", 0.5, 0.5, 0.2149], ["Ga", 0.6667, 0.8333, 0.2149], ["Ga", 0.5, 0.0, 0.2149], ["Ga", 0.6667, 0.3333, 0.2149], ["Ga", 0.8333, 0.6667, 0.2149], ["Ga", 0.8333, 0.1667, 0.2149], ["N", 0.1667, 0.6667, 0.2281], ["N", 0.3333, 1.0, 0.2281], ["N", 0.1667, 0.1667, 0.2281], ["N", 0.3333, 0.5, 0.2281], ["N", 0.5, 0.8333, 0.2281], ["N", 0.5, 0.3333, 0.2281], ["N", 0.6667, 0.6667, 0.2281], ["N", 0.8333, 1.0, 0.2281], ["N", 0.6667, 0.1667, 0.2281], ["N", 0.8333, 0.5, 0.2281], ["N", 0.0, 0.8333, 0.2281], ["N", 1.0, 0.3333, 0.2281], ["H", 0.3333, 1.0, 0.2492], ["H", 0.1667, 0.1667, 0.2492], ["H", 0.3333, 0.5, 0.2492], ["H", 0.5, 0.8333, 0.2492], ["H", 0.6667, 0.6667, 0.2492], ["H", 0.6667, 0.1667, 0.2492], ["H", 0.8333, 0.5, 0.2492], ["H", 0.0, 0.8333, 0.2492], ["H", 1.0, 0.3333, 0.2492], ["N", 0.1835, 0.2416, 0.8104], ["O", 0.4163, 0.0515, 0.6688], ["B", 0.234, 0.4569, 0.6296], ["O", 0.5376, 0.0018, 0.9123], ["B", 0.6504, 0.7401, 0.863], ["B", 0.7999, 0.9478, 0.951], ["Ti", 0.4968, 0.8621, 0.9363], ["O", 0.1545, 0.8218, 0.9626], ["N", 0.1145, 0.0965, 0.8511], ["O", 0.0174, 0.107, 0.7063], ["Ti", 0.8085, 0.2775, 0.6415], ["Ti", 0.1552, 0.2906, 0.8472], ["N", 0.1728, 0.1778, 0.6593], ["B", 0.0105, 0.0059, 0.7781], ["Ti", 0.8663, 0.9748, 0.7324], ["O", 0.9014, 0.2055, 0.9637], ["Ti", 0.8981, 0.4089, 0.8473], ["Ti", 0.8249, 0.4491, 0.9429], ["O", 0.6804, 0.6207, 0.6687], ["B", 0.8013, 0.6535, 0.9335], ["N", 0.8964, 0.8388, 0.7114], ["Ti", 0.0889, 0.268, 0.6768], ["Ti", 0.7321, 0.7295, 0.6363], ["N", 0.7572, 0.2763, 0.7612], ["Ti", 0.4619, 0.7744, 0.7325], ["Ti", 0.1324, 0.6037, 0.6476], ["O", 0.039, 0.9835, 0.8047], ["N", 0.8, 0.1597, 0.614], ["O", 0.9135, 0.9557, 0.9636], ["B", 0.1289, 0.6883, 0.8646], ["B", 0.8706, 0.2826, 0.7457], ["O", 0.4718, 0.5028, 0.9614], ["O", 0.8016, 0.9968, 0.9247], ["O", 0.0971, 0.765, 0.7244], ["O", 0.005, 0.6459, 0.6649], ["O", 0.3653, 0.6938, 0.9645], ["O", 0.6437, 0.1399, 0.6559], ["Ti", 0.1287, 0.9773, 0.8777], ["B", 0.2225, 0.8156, 0.9421], ["O", 0.1859, 0.3958, 0.9643], ["O", 0.7854, 0.4359, 0.6622], ["O", 0.5709, 0.5389, 0.6201], ["B", 0.4666, 0.3842, 0.7752], ["N", 0.9183, 0.2088, 0.6611], ["Ti", 0.8291, 0.6119, 0.8738], ["O", 0.945, 0.8014, 0.879], ["O", 0.6732, 0.0559, 0.7901], ["O", 0.5491, 0.8485, 0.8166], ["O", 0.8684, 0.5401, 0.7053], ["O", 0.283, 0.1486, 0.6187], ["N", 0.5867, 0.4103, 0.7847], ["O", 0.4543, 0.682, 0.9158], ["O", 0.2088, 0.4646, 0.9152], ["O", 0.6867, 0.8806, 0.722], ["O", 0.4711, 0.3184, 0.6635], ["Ti", 0.2257, 0.2405, 0.7329], ["Ti", 0.0042, 0.9574, 0.6832], ["B", 0.886, 0.5436, 0.6776], ["O", 0.6793, 0.6337, 0.8617], ["Ti", 0.6223, 0.434, 0.6449], ["O", 0.4981, 0.9935, 0.9631], ["Ti", 0.7631, 0.4317, 0.7817], ["O", 0.3808, 0.1595, 0.9605], ["B", 0.5799, 0.9128, 0.7914], ["N", 0.2964, 0.812, 0.921], ["O", 0.4643, 0.9086, 0.8569], ["O", 0.2011, 0.37, 0.711], ["O", 0.3043, 0.4284, 0.8654], ["O", 0.8469, 0.4134, 0.8125], ["O", 0.9913, 0.4763, 0.6221], ["B", 0.2087, 0.2449, 0.7816], ["O", 0.9859, 0.3849, 0.7348], ["O", 0.7728, 0.7512, 0.9241], ["Ti", 0.371, 0.9304, 0.8873], ["O", 0.6641, 0.8772, 0.9627], ["O", 0.8518, 0.8974, 0.6591], ["N", 0.2277, 0.3394, 0.6168], ["O", 0.2875, 0.7865, 0.6566], ["O", 0.8354, 0.1361, 0.7491], ["B", 0.652, 0.3199, 0.8871], ["O", 0.0103, 0.3248, 0.8498], ["Ti", 0.2165, 0.8054, 0.6966], ["N", 0.7354, 0.3864, 0.8663], ["Ti", 0.8549, 0.0488, 0.6335], ["O", 0.3158, 0.1781, 0.7125], ["N", 0.9865, 0.5982, 0.8575], ["O", 0.1902, 0.7909, 0.6164], ["Ti", 0.8985, 0.6712, 0.7309], ["N", 0.1059, 0.1342, 0.7635], ["O", 0.6576, 0.3345, 0.6184], ["B", 0.3113, 0.8593, 0.6316], ["O", 0.485, 0.6572, 0.7087], ["O", 0.6945, 0.6084, 0.7296], ["O", 0.6933, 0.856, 0.6178], ["O", 0.5771, 0.2688, 0.9085], ["O", 0.0528, 0.0242, 0.9052], ["O", 0.5154, 0.7198, 0.8574], ["Ti", 0.8596, 0.9039, 0.9013], ["N", 0.4466, 0.9732, 0.6239], ["B", 0.7371, 0.1424, 0.7689], ["Ti", 0.0154, 0.3495, 0.9428], ["Ti", 0.1647, 0.5112, 0.7229], ["O", 0.1669, 0.6057, 0.6925], ["O", 0.2908, 0.6229, 0.7463], ["O", 0.7475, 0.8731, 0.8707], ["Ti", 0.521, 0.159, 0.9429], ["O", 0.8846, 0.5935, 0.7644], ["O", 0.3223, 0.0601, 0.889], ["O", 0.9889, 0.4825, 0.9637], ["O", 0.8889, 0.9093, 0.7658], ["Ti", 0.3512, 0.5424, 0.9456], ["N", 0.8239, 0.6135, 0.9596], ["O", 0.3822, 0.8618, 0.7144], ["O", 0.9904, 0.0536, 0.6137], ["O", 0.9027, 0.3717, 0.9185], ["N", 0.6735, 0.3005, 0.9613], ["O", 0.525, 0.8434, 0.7677], ["Ti", 0.319, 0.572, 0.8864], ["O", 0.1601, 0.9397, 0.6813], ["O", 0.8492, 0.6976, 0.6179], ["N", 0.3338, 0.3411, 0.7656], ["O", 0.274, 0.5872, 0.6177], ["O", 0.1824, 0.4528, 0.6562], ["O", 0.186, 0.8297, 0.8684], ["B", 0.5088, 0.0569, 0.6486], ["Ti", 0.67, 0.7038, 0.7045], ["B", 0.5104, 0.8323, 0.8436], ["O", 0.8078, 0.5648, 0.9123], ["B", 0.2208, 0.2175, 0.6301], ["O", 0.221, 0.6387, 0.869], ["Ti", 0.326, 0.1464, 0.6752], ["B", 0.1125, 0.0982, 0.8215]]}, "definitions": "The barrier for holes is the channel's valence edge less the insulator's, and that for electrons is the insulator's conduction edge less the channel's. By our own rule, the glass's valence edge passes over one filled level for every 20 anions, which in oxides usually puts it 0.2 to 0.7 eV under the highest, and with nitrogen can put it further. Its conduction edge passes over up to as many empty levels that are spread over fewer than ten atoms.", "run_times": ["r²SCAN and HSE06 on the channel's crystal (4 atoms): 11 s on 16 vCPUs (Intel Xeon).", "melt, quench and vibrations of the glass with PET-MAD, 6 runs (119 atoms): 1,343 to 1,456 s each on 4 vCPUs (Intel Xeon).", "r²SCAN relaxation of the glass in the DFT code, 6 runs (119 atoms): 259 to 943 s each on 16 vCPUs (AMD EPYC, Intel Xeon).", "levels of the glass in the DFT code, once with HSE06 and twice with dielectric-dependent PBE0, 6 runs (119 atoms): 403 to 967 s each on 16 vCPUs (AMD EPYC, Intel Xeon).", "melt and quench of the insulator on the channel with PET-MAD, 10 runs (300 atoms): 793 to 1,787 s each on 16 vCPUs (AMD EPYC, Intel Xeon).", "r²SCAN relaxation of the stack in the DFT code, 10 runs (390 atoms): 435 to 872 s each on 16 vCPUs (AMD EPYC, Intel Xeon)."]}